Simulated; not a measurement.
{"formula": "Sc3As2", "space_group": "Pnma", "property": "electron–phonon coupling and superconductivity", "method": {"name": "Harmonic phonons and their coupling to the electrons by linear response in r²SCAN, without spin–orbit coupling, and then the isotropic Eliashberg equations, with an assumed μ* of 0.13, the conventional value (arXiv:cond-mat/9604124), which we take at the phonons' root mean square energy", "program": "dft", "known_error": "In our tests on 39 superconductors it gave 0.3 to 5.5 times the measured transition temperature, and typically 1.3 times, on 20 its λ was typically 1.5 times the value inferred from experiment, and a few metals that hardly superconduct, or don't, got transitions of up to 12 K."}, "notes": ["The mesh of phonons stands for a supercell 12 Å wide. The electrons' smearing of 0.4 eV, with which the phonons were calculated, can hide a weak charge-density wave. For the sums over the Fermi surface, the phonons and their coupling were interpolated onto a much denser mesh.", "A transition temperature of zero means that none was found down to 0.1 K."], "caution": "Some of these results are doubtful; see the notes after them.", "values": {"electron_phonon_coupling_lambda": 0.24, "lambda_by_the_element_that_moves": {"Sc": 0.14, "As": 0.1}, "three_lowest_branches_share_of_lambda_percent": 10, "most_strongly_coupled_share_of_the_zone_that_gives_half_of_lambda_percent": 42, "superconducting_temperature_K": 0.0, "superconducting_temperature_at_other_mu_star_K": {"0.10": 0, "0.16": 0}, "superconducting_temperature_anisotropic_K": 0.0, "sommerfeld_coefficient_with_phonon_enhancement_mJ_per_K2_per_mol_of_formula_units": 8.7, "states_of_both_spins_at_fermi_level_per_eV_per_atom": 0.59, "plasma_energy_eV": 1.8, "root_mean_square_fermi_speed_1e6_m_per_s": 0.21, "coupling_weighted_logarithmic_mean_phonon_energy_meV": 20, "coupling_weighted_root_mean_square_phonon_energy_meV": 23, "lambda_times_mean_square_phonon_energy_meV2": 130, "phonon_energy_below_which_half_of_lambda_lies_meV": 22, "highest_phonon_energy_meV": 35}, "structure": {"cell": {"a": 7.141, "b": 3.878, "c": 14.774}, "sites": [["Sc", "4c", 0.0038, 0.25, 0.1039], ["Sc", "4c", 0.1629, 0.25, 0.7245], ["Sc", "4c", 0.362, 0.25, 0.9309], ["As", "4c", 0.1225, 0.25, 0.2941], ["As", "4c", 0.2539, 0.25, 0.5436]], "relaxed_in": "r²SCAN", "starting_structure": "a calculated one from the Materials Project"}, "ground_state": {"method": "r²SCAN", "program": "dft", "energy_above_hull_meV_per_atom": 0, "magnetic_order": "none"}, "notes_on_the_results": {"notes": ["With an eighth of the points on the mesh for the Fermi surface, λ comes out within 1%. The full mesh's density of states is within 3% of the converged one. The phonons' own mesh wasn't refined. At q = (0, 0, 0.5), q = (0, 0.5, 0), q = (0, 0.5, 0.5), q = (0.5, 0, 0.5), q = (0.5, 0.5, 0) and q = (0.5, 0.5, 0.5) in the reciprocal axes of the cell that is given, where a distortion would double the primitive cell, the phonons are merely interpolated, so an instability there could be missed.", "The remaining notes are on the crystal's structure and ground state.", "Learned potentials relaxed some other structures of this formula and put them higher, and DFT didn't calculate them, so one may still be lower."]}, "run_times": {"this_property": ["r²SCAN single point (20 atoms, 24 k-points): 15 s on 4 vCPUs (Intel Xeon).", "r²SCAN single point (20 atoms, 240 k-points): 17 s on 16 vCPUs (Intel Xeon).", "r²SCAN relaxation (20 atoms, 96 k-points, 3 steps): 12 s on 16 vCPUs (AMD EPYC).", "r²SCAN DFPT electron–phonon coupling with its ground state, Boltzmann resistivity and Eliashberg equations (20 atoms, 162 k-points, 6-point q-mesh, 3,072-point fine k- and q-mesh): 86 min on 60 vCPUs (Intel Xeon).", "Together these used 86 vCPU-hours."]}}